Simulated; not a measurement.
{"formula": "Y2Cu6Al", "space_group": "P-3m1", "property": "optical response and colour of a metal", "method": {"name": "r²SCAN", "program": "dft", "known_error": "In our tests on 21 metals, its reflectance near 633 nm missed the measured one by 4 percentage points in the median, but by 19 to 28 in copper, TiN and AuAl₂, and in an earlier test by 38 in VN."}, "notes": ["The spectrum is that of independent particles, without local fields or spin–orbit coupling. The free electrons' damping isn't calculated, but taken as 0.1 eV. The transitions between bands are smeared by 0.1 eV, and their lifetimes, which would smooth peaks and dips, are left out.", "A reflectance is a flat surface's at normal incidence, and the colour is that of its mirror reflection in daylight. They and ε are means over polarisations. The film is free-standing and has that mean ε, and the sunlight is AM1.5G. The sphere is far smaller than the wavelength, and a value for a range is a mean over photon energy.", "r²SCAN puts the filled d bands of Cu too high, so any transitions from them begin too low, in a true metal by some tenths of an eV.", "The lowest plasmon is taken as the first energy at which ε₁ rises through zero with an ε₂ under 2, or under 5 if that zero is sharp. The strongest peak of energy loss can lie far higher. Over 8 eV ε₁ often grazes zero, so the plasmon can be many eV wide, and another zero could have counted. Its energy hasn't been tested against measurement."], "structure": {"cell": {"a": 5.414, "c": 5.647}, "sites": [["Y", "2d", "1/3", "2/3", 0.1564], ["Cu", "6i", 0.1787, 0.8213, 0.6593], ["Al", "1a", 0, 0, 0]], "relaxed_in": "r²SCAN", "starting_structure": "a calculated one from the Alexandria database"}, "values": {"unscreened_plasma_energy_of_free_electrons_eV": 4.4, "least_unscreened_plasma_energy_over_polarisations_eV": 4.14, "polarisation_of_plasmon_and_onset": "along c", "lowest_plasmon_eV": 13.51, "interband_onset_eV": null, "reflectance_percent": {"450 nm": 53, "550 nm": 68, "633 nm": 74, "650 nm": 75}, "permittivity_at_633_nm": {"ε1": -14, "ε2": 13}, "interband_ε2": {"0.5 eV": 104, "0.75 eV": 66, "1 eV": 48, "1.25 eV": 43, "1.5 eV": 28, "2 eV": 12, "3 eV": 7.0, "5 eV": 6.1}, "plasmonic_quality_−ε1/ε2_at_633_nm": 1.1, "colour_CIELAB": {"L*": 86, "a*": -1, "b*": 13, "C*": 13}, "sunlight_absorbed_by_an_opaque_piece_percent": 29, "daylight_through_a_10_nm_film_percent": 33, "width_of_hyperbolic_range_eV": 0.0, "absorption_of_a_small_sphere_in_water_um2_per_um3": {"400 to 700 nm": 26, "700 to 1350 nm": 3.1}, "mean_interband_ε2_from_800_to_2500_nm": 54}, "ground_state": {"method": "r²SCAN", "program": "dft", "energy_above_hull_meV_per_atom": 60, "magnetic_order": "none"}, "notes_on_the_results": {"notes": ["The free electrons' plasma energy is 4.40 eV (4.1 across c and 4.9 along c). The plasmon is given for light polarised along c, where the crystal conducts best. That polarisation's ε₁ first rises through zero at 3.12 eV, but with an ε₂ of 4.7 that is too damped to count as a plasmon. With such a loss a zero counts only if its width is under a fifth of its energy, and this one's width is 0.87 eV. The lowest zero that is sharp, or has little loss, is the plasmon at 13.51 eV.", "For light polarised along c, the ε₂ of the transitions between bands is already over 1 at 0.3 eV, the lowest energy that is looked at, so no onset is given. A clear window, in which it stays under 1 just above the plasmon, is looked for only where the plasmon lies under 5 eV.", "At 633 nm, by axis, ε is −14 + 15i across c and −15 + 7.3i along c. Depending on the polarisation, it reflects 71% across c and 81% along c, a contrast of 10 points.", "The absorption of a small sphere of it in water has no strong, clear peak between 0.5 and 5 eV, but rises to 78 μm² per μm³ by 5 eV. The sphere's plasmon needs ε₁ near −3.5 and a small ε₂.", "From 3.12 eV to 4.25 eV, ε₁ is negative for one polarisation and positive for another. But to count as hyperbolic it has to be larger in size than ε₂ in both, and no such range is 0.05 eV wide. Within that stretch it comes nearest at 3.32 eV, where ε is −3.3 + 8.0i across c and 1.9 + 5.9i along c."]}, "run_times": {"this_property": ["r²SCAN single point with independent-particle optics (9 atoms, 486 k-points, 125 bands, k·p interpolation between the k-points): 86 s on 4 vCPUs (AMD EPYC)."]}}